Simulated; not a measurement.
{"formula": "C4H4BaO6", "space_group": "P2_12_12_1", "property": "effective masses", "method": {"name": "r²SCAN+rVV10 without spin–orbit coupling or phonons, as the bare bands' conductivity masses, averaged over each edge's carriers at 300 K", "program": "The DFT code and BoltzTraP2 26.3.1"}, "notes": ["A carrier's mass is the harmonic mean over directions.", "The distance to the next band is the least at one k-point, among the states within 0.1 eV of the edge.", "Coordinates of k are in the reciprocal axes of the conventional cell.", "The remaining notes are on the crystal's structure and ground state.", "The gap in r²SCAN+rVV10 is typically 20 to 30% too narrow, by our tests."], "caution": "Some of these results are doubtful; see the notes after them.", "values": {"electron_mass_mₑ": 4.4, "electron_masses_by_direction_mₑ": {"along a": 1.9, "along b": 11, "along c": 12}, "electron_density_of_states_mass_mₑ": 7.8, "effective_density_of_conduction_states_at_300_K_per_cm3": 5.5e+20, "conduction_bottom_at": "near k = (0, 0.17, 0)", "distance_to_the_next_conduction_band_eV": 0.0, "hole_mass_mₑ": 9.5, "hole_masses_by_direction_mₑ": {"along a": 7.0, "along b": 7.7, "along c": 24}, "hole_density_of_states_mass_mₑ": 12, "effective_density_of_valence_states_at_300_K_per_cm3": 1.1e+21, "valence_top_at": "near k = (0, 0.17, 0)", "distance_to_the_next_valence_band_eV": 0.0}, "structure": {"cell": {"a": 8.219, "b": 8.281, "c": 8.922}, "sites": [["Ba", "4a", 0.091, 0.2205, 0.2663], ["H", "4a", 0.008, 0.853, 0.8381], ["H", "4a", 0.0314, 0.6092, 0.7207], ["H", "4a", 0.1162, 0.8634, 0.4757], ["H", "4a", 0.1171, 0.6167, 0.977], ["C", "4a", 0.038, 0.0355, 0.6998], ["C", "4a", 0.0666, 0.5009, 0.9391], ["C", "4a", 0.1822, 0.1357, 0.6409], ["C", "4a", 0.2175, 0.3974, 0.9117], ["O", "4a", 0.0315, 0.9421, 0.4423], ["O", "4a", 0.0948, 0.8939, 0.7701], ["O", "4a", 0.1443, 0.2652, 0.5732], ["O", "4a", 0.1766, 0.9167, 0.1561], ["O", "4a", 0.1804, 0.5468, 0.3206], ["O", "4a", 0.2317, 0.2687, 0.9862]], "relaxed_in": "r²SCAN+rVV10", "starting_structure": "a measured one from the Crystallography Open Database"}, "ground_state": {"method": "r²SCAN+rVV10", "program": "dft", "energy_above_hull_meV_per_atom": 127, "magnetic_order": "none"}, "notes_on_the_results": {"on_the_method": {"known_error": "We have no test on bands as narrow as its electrons' and holes', whose masses depend strongly on the functional, and whose real carriers often hop as small polarons."}}, "run_times": {"this_property": ["r²SCAN+rVV10 single point with band energies, 7 runs (60 atoms, 3×3×3 k-mesh): from 15 s (bands at 2 k-points) to 2.7 min (bands at 320 k-points) on 16 vCPUs (AMD EPYC), summing to 10 min.", "BoltzTraP2, band interpolation and Boltzmann transport (60 atoms, 15 bands, 422 irreducible k-points): 16 s on 4 vCPUs (AMD EPYC).", "Together these used 2.8 vCPU-hours."]}}